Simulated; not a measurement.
{"formula": "CuGaSe2", "space_group": "I-42d", "property": "the elastic constants, and the bulk, shear and Young's moduli", "method": {"name": "small strains, starting from the crystal as relaxed in LDA", "program": "our DFT code", "run_in": "LDA", "as_run": ["Our DFT code strained the relaxed crystal, in LDA."], "in_general": "The cell is strained slightly along each independent direction, its atoms are relaxed, and the elastic constants are read from the stresses, in the ground state's own method and magnetic order. The moduli are Hill's means for a dense polycrystal at 0 K. They say how a perfect crystal gives at first, and nothing of when it yields or breaks. Our DFT code, VASP or ABINIT gives the forces and stresses, and our own scripts fit the constants to them. Outside our DFT code they also relax the atoms, and they correct VASP's stress for its cutoff."}, "notes": ["Our DFT code strained the relaxed crystal, in LDA."], "structure": {"cell": {"a": 5.508, "c": 10.959}, "sites": [["Cu", "4a", 0, 0, 0], ["Ga", "4b", 0, 0, 0.5], ["Se", "8d", 0.2409, 0.25, 0.125]], "relaxed_in": "LDA", "starting_structure": "a measured one from the Crystallography Open Database"}, "values": {"bulk_modulus_in_GPa": 78, "shear_modulus_in_GPa": 33, "Young's_modulus_in_GPa": 88}, "notes_on_the_results": {"notes": ["Elastic constants in GPa (atoms relaxed under strains of about 1%, x along a and y in the plane of a and b): C₁₁ = 106, C₁₂ = 64.2, C₁₃ = 64.0, C₃₃ = 105, C₄₄ = 45.7, C₆₆ = 46.4.", "A polycrystal, by Hill's mean: bulk modulus 77.9 GPa, shear modulus 33.4 GPa, Young's modulus 87.7 GPa, Poisson's ratio 0.31."]}, "run_times": {"this_calculation": ["Our DFT code, LDA relaxation in a fixed cell for the elastic constants, 4 runs (8 atoms, 12×12×12 k-mesh, 5 steps): 79 s to 4.6 min each on 16 vCPUs (Intel Xeon), summing to 12 min."]}}